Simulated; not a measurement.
{"formula": "CdO2", "space_group": "Pa-3", "property": "lattice thermal conductivity", "of": {"temperature_K": 300}, "method": {"name": "the phonons' Boltzmann equation with three-phonon, four-phonon and isotope scattering, and wave-like tunnelling between branches, on forces from r²SCAN", "program": "The DFT code, phono3py 4.13 and FourPhonon 1.3, with our own scripts for the force constants", "known_error": "In our test of r²SCAN near 300 K on 44 crystals that are bonded in three dimensions, it lay typically 13% above single crystals' measured values and 50% above polycrystals', and one in ten was off by a factor of 2."}, "notes": ["The conductivity is a mean over directions, for the perfect lattice as it is at 0 K, whether or not that survives to this temperature.", "The force constants were fitted to the forces in 62 randomly displaced supercells, with Born charges found by perturbation theory with r²SCAN.", "The strongest bonds set the cubic forces' share, which says little of a loosely held atom.", "The carriers' medians are weighted by the heat that each mode carries, and that of the free path needn't be the product of the other two. These medians follow whichever modes still carry the heat, so more scattering can raise them.", "Branches are counted from the lowest at each wavevector.", "The phonons' mesh has 729 wavevectors, and a listed mode's share of the heat is that of all its equivalent wavevectors together. The modes nearest Γ also stand for the longer waves that the mesh misses, so their shares, and those of the lowest frequencies, depend on the mesh.", "Tunnelling between branches is in the conductivity, and is left out of the shares of the heat and of the medians.", "Wavevectors q are in the reciprocal axes of the conventional cell.", "The remaining notes are on the crystal's structure and ground state.", "The gap of an oxide of Zn, Cd, In or tetravalent Sn in r²SCAN is often half the real one."], "values": {"conductivity_W_per_m_K": 9.8, "isotopically_pure_conductivity_W_per_m_K": 10, "conductivity_in_100_nm_grains_W_per_m_K": 5.9, "frequency_below_which_heat_is_carried_in_100_nm_grains_cm-1": {"50%": 81, "90%": 169}, "percent_of_heat_by_the_lowest_three_branches_in_100_nm_grains": 49, "lattice_thermal_diffusivity_mm2_per_s": 3.6, "isochoric_heat_capacity_MJ_per_m3_K": 2.69, "heat_carriers": {"median_free_path_nm": 49, "median_speed_km_per_s": 2.3, "median_lifetime_ps": 24, "percent_of_heat_capacity_that_carries_half_the_heat": 1.1}, "frequency_below_which_heat_is_carried_cm-1": {"50%": 51, "90%": 150}, "percent_of_heat_by_frequency_cm-1": {"0 to 20": 9, "20 to 40": 27, "40 to 60": 19, "60 to 80": 13, "80 to 100": 8, "100 to 120": 7, "120 to 140": 4, "140 to 160": 5, "160 to 180": 2, "180 to 200": 0, "over 200": 5}, "percent_of_heat_by_branch": {"1": 28, "2": 18, "3": 22, "4": 3, "5": 2, "6": 2, "7 to 36": 26}, "modes_that_carry_the_most_heat": [{"branch": 3, "at": "q = (1/9, 0, 0)", "equivalent_wavevectors": 6, "frequency_cm-1": 38, "speed_km_per_s": 5.3, "lifetime_ps": 58, "percent_of_heat": 7.2}, {"branch": 3, "at": "q = (1/9, 1/9, 0)", "equivalent_wavevectors": 12, "frequency_cm-1": 51, "speed_km_per_s": 5.0, "lifetime_ps": 38, "percent_of_heat": 7.1}, {"branch": 1, "at": "q = (1/9, 1/9, 0)", "equivalent_wavevectors": 12, "frequency_cm-1": 23, "speed_km_per_s": 2.3, "lifetime_ps": 120, "percent_of_heat": 4.9}, {"branch": 2, "at": "q = (1/9, 0, 0)", "equivalent_wavevectors": 6, "frequency_cm-1": 16, "speed_km_per_s": 2.3, "lifetime_ps": 190, "percent_of_heat": 4.4}, {"branch": 1, "at": "q = (1/9, 0, 0)", "equivalent_wavevectors": 6, "frequency_cm-1": 16, "speed_km_per_s": 2.3, "lifetime_ps": 190, "percent_of_heat": 4.4}, {"branch": 3, "at": "q = (1/9, 1/9, 1/9)", "equivalent_wavevectors": 8, "frequency_cm-1": 62, "speed_km_per_s": 4.9, "lifetime_ps": 29, "percent_of_heat": 3.1}, {"branch": 2, "at": "q = (1/9, 1/9, 0)", "equivalent_wavevectors": 12, "frequency_cm-1": 26, "speed_km_per_s": 2.6, "lifetime_ps": 55, "percent_of_heat": 2.8}, {"branch": 1, "at": "q = (2/9, 1/9, 0)", "equivalent_wavevectors": 12, "frequency_cm-1": 36, "speed_km_per_s": 2.2, "lifetime_ps": 70, "percent_of_heat": 1.9}], "heat_capacity_weighted_anharmonic_linewidth_percent_of_frequency": 1.9, "cubic_forces_at_classical_thermal_displacements_percent_of_harmonic": 21, "four_phonon_percent_of_heat_carrying_phonons_scattering": 7, "tunnelling_percent_of_conductivity": 3}, "structure": {"cell": {"a": 5.314}, "sites": [["Cd", "4a", 0, 0, 0], ["O", "8c", 0.4193, 0.4193, 0.4193]], "relaxed_in": "r²SCAN", "starting_structure": "a calculated one from the Materials Project"}, "ground_state": {"method": "r²SCAN", "program": "dft", "energy_above_hull_meV_per_atom": 177, "magnetic_order": "none"}, "notes_on_the_results": {"notes": ["The conductivity would be 7% higher without four-phonon scattering, and 1% higher in the relaxation-time approximation.", "Our own correction for the longest sound waves, which phono3py's mesh samples poorly, gives 13% of the conductivity.", "The grains' walls are taken to scatter every phonon. The conductivity in grains includes 0.32 W/(m K) of tunnelling, which was calculated again with the walls' scattering added to the modes' widths.", "Tunnelling isn't calculated again for the mean values without four-phonon scattering and with one isotope of each element, but is held at 0.32 W/(m K).", "By the fitted force constants, the lowest optical mode at Γ is 81 cm⁻¹, with 89% of its kinetic energy on Cd and 11% on O; and the lowest mode of the waves that double the cell, at X, is 63 cm⁻¹, moving the atoms mostly across the wavevector, with 84% of its kinetic energy on Cd and 16% on O. A mode can be low because its atoms are heavy, so these shares needn't show which atom is held most loosely.", "A separate calculation of its harmonic spectrum, by frozen waves, found no imaginary mode at its own wavevectors."]}, "run_times": {"this_property": ["Drawing of randomly displaced supercells: 1 s on 4 vCPUs (AMD EPYC).", "r²SCAN single point, 17 runs: from 7 s (48 atoms, 12 k-points) to 22 s (60 atoms, 12 k-points) on 16 vCPUs, summing to 3.3 min.", "r²SCAN single point, 49 runs: from 9 s (36 atoms, 9 k-points) to 2.7 min (60 atoms, 12 k-points) on 4 vCPUs, summing to 31 min.", "r²SCAN DFPT permittivity and Born charges with their ground state (12 atoms, 5×5×5 k-mesh, further k-points of its own for the field's response): 16 s on 4 vCPUs (Intel Xeon 6975P-C).", "phono3py and FourPhonon, phonon Boltzmann transport with three-phonon scattering and randomly sampled four-phonon processes, after a fit of force constants to given forces (12 atoms, 729 three-phonon q-points): 72 s on 16 vCPUs (Intel Xeon).", "Together these used 3.3 vCPU-hours."]}}